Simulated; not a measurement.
{"formula": "K2Mn(SO4)F3", "space_group": "Pbcn", "property": "a calculation that gave no result", "of": {"calculation": "magnetocrystalline anisotropy", "settings": {"functional": "r2SCAN", "self-consistent": false}}, "method": {"name": "magnetocrystalline anisotropy, for the crystal as relaxed in r²SCAN+U (U = 1.7 eV on Mn)", "program": "dft"}, "notes": ["The remaining notes are on the crystal's structure and ground state.", "In our tests on oxides, the gap in r²SCAN with a U missed measured ones by 0.5 eV on average, and was about as often too wide as too narrow.", "r²SCAN+U can choose the wrong magnetic order, or give one to a crystal that really has none."], "structure": {"cell": {"a": 10.744, "b": 8.431, "c": 7.282}, "sites": [["K", "8d", 0.1905, 0.3261, 0.1924], ["Mn", "4a", 0, 0, 0], ["S", "4c", 0, 0.6898, 0.25], ["O", "8d", 0.0617, 0.2046, 0.6095], ["O", "8d", 0.0976, 0.4044, 0.8363], ["F", "4c", 0, 0.1159, 0.25], ["F", "8d", 0.1625, 0.058, 0.9734]], "relaxed_in": "r²SCAN+U (U = 1.7 eV on Mn)", "starting_structure": "a measured one from the Crystallography Open Database"}, "ground_state": {"method": "r²SCAN+U", "program": "dft", "energy_above_hull_meV_per_atom": 0, "magnetic_order": "antiferromagnetic"}, "notes_on_the_results": {"notes": ["The anisotropy is not settled, since the spins' response to spin–orbit coupling comes out unstable. An unstable response may be the method's fault, or the calculated collinear order may be no minimum."]}, "run_times": {"this_calculation": ["r²SCAN single point with force-theorem magnetic anisotropy, stopped by an error, 3 runs (44 atoms, 16 k-points, spin-polarised): 3.3 to 5.7 min each on 16 vCPUs (Intel Xeon), summing to 13 min."]}}